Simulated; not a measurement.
{"formula": "MnNiAl2", "space_group": "P4/mmm", "property": "optical response and colour of a metal", "method": {"name": "r²SCAN", "program": "dft", "known_error": "In our tests on 21 metals, its reflectance near 633 nm missed the measured one by 4 percentage points in the median, but by 19 to 28 in copper, TiN and AuAl₂, and in an earlier test by 38 in VN."}, "notes": ["The spectrum is that of independent particles, without local fields or spin–orbit coupling. The free electrons' damping isn't calculated, but taken as 0.1 eV. The transitions between bands are smeared by 0.1 eV, and their lifetimes, which would smooth peaks and dips, are left out.", "A reflectance is a flat surface's at normal incidence, and the colour is that of its mirror reflection in daylight. They and ε are means over polarisations. The film is free-standing and has that mean ε, and the sunlight is AM1.5G. The sphere is far smaller than the wavelength, and a value for a range is a mean over photon energy. The dip is the lowest clear local minimum from 390 to 750 nm, and its place is only rough.", "These are the figures of the magnetic order that is given, and can change much with that order. The plasma energy and colour can be far off if the moments are false.", "The lowest plasmon is taken as the first energy at which ε₁ rises through zero with an ε₂ under 2, or under 5 if that zero is sharp. The strongest peak of energy loss can lie far higher. Over 8 eV ε₁ often grazes zero, so the plasmon can be many eV wide, and another zero could have counted. Its energy hasn't been tested against measurement.", "The remaining notes are on the crystal's structure and ground state.", "r²SCAN can give a metal moments that are too large, or that the real one lacks, and can choose the wrong order."], "caution": "The crystal's structure or ground state is in some doubt; see the notes after the results.", "structure": {"cell": {"a": 3.994, "c": 3.186}, "sites": [["Mn", "1a", 0, 0, 0], ["Ni", "1c", 0.5, 0.5, 0], ["Al", "2e", 0, 0.5, 0.5]], "relaxed_in": "r²SCAN", "starting_structure": "a calculated one from the Alexandria database"}, "values": {"unscreened_plasma_energy_of_free_electrons_eV": 6.18, "least_unscreened_plasma_energy_over_polarisations_eV": 5.66, "polarisation_of_plasmon_and_onset": "along c", "lowest_plasmon_eV": 18.28, "interband_onset_eV": null, "reflectance_percent": {"450 nm": 49, "550 nm": 45, "633 nm": 41, "650 nm": 41}, "permittivity_at_633_nm": {"ε1": 3.6, "ε2": 12}, "dip_in_reflectance": {"wavelength_nm": 630, "reflectance_percent": 41}, "interband_ε2": {"0.5 eV": 9.4, "0.75 eV": 4.4, "1 eV": 9.8, "1.25 eV": 14, "1.5 eV": 13, "2 eV": 12, "3 eV": 13, "5 eV": 9.2}, "colour_CIELAB": {"L*": 72, "a*": -2, "b*": -5, "C*": 5}, "sunlight_absorbed_by_an_opaque_piece_percent": 44, "daylight_through_a_10_nm_film_percent": 30, "width_of_hyperbolic_range_eV": 0.0, "absorption_of_a_small_sphere_in_water_um2_per_um3": {"400 to 700 nm": 16, "700 to 1350 nm": 9.2}, "mean_interband_ε2_from_800_to_2500_nm": 9.8}, "ground_state": {"method": "r²SCAN", "program": "dft", "energy_above_hull_meV_per_atom": 57, "magnetic_order": "ferromagnetic"}, "notes_on_the_results": {"notes": ["The free electrons' plasma energy is 6.18 eV (5.7 across c and 7.1 along c). The plasmon is given for light polarised along c, where the crystal conducts best. That polarisation's ε₁ first rises through zero at 1.96 eV, but with an ε₂ of 11 that is too damped to count as a plasmon. The lowest zero that is sharp, or has little loss, is the plasmon at 18.28 eV.", "Up to 8 eV, the mean ε₂ of the transitions between bands has local peaks of 15 at 1.4 eV, 16 at 2.5 eV and 12 at 4.6 eV. For light polarised along c, the ε₂ of the transitions between bands is already over 1 at 0.3 eV, the lowest energy that is looked at, so no onset is given. A clear window, in which it stays under 1 just above the plasmon, is looked for only where the plasmon lies under 5 eV.", "At 633 nm, depending on the polarisation, it reflects 40% across c and 44% along c, a contrast of 4 points.", "Between 0.5 and 5 eV, a small sphere of it in water absorbs with its most prominent peak at 3.92 eV, where its cross-section for each volume is 37 μm² per μm³ and ε is −0.67 + 7.6i for the polarisation that absorbs most. By 5 eV that cross-section has risen further, to 49. The sphere's plasmon needs ε₁ near −3.5 and a small ε₂.", "From 2.63 eV to 3.98 eV, ε₁ is negative for one polarisation and positive for another, and that is the widest of several such stretches. But to count as hyperbolic it has to be larger in size than ε₂ in both, and no such range is 0.05 eV wide. Within that stretch it comes nearest at 3.64 eV, where ε is 1.4 + 8.7i across c and −1.5 + 9.1i along c.", "The remaining notes are on the crystal's structure and ground state.", "Another structure of this formula, one from the Materials Project in space group P4/mmm too but with its atoms arranged differently, lies 48 meV per atom below the crystal."]}, "run_times": {"this_property": ["r²SCAN single point with independent-particle optics (4 atoms, 4,032 k-points, 2,016-point k-mesh for the optics, 49 bands, k·p interpolation between the k-points, spin-polarised): 2.3 min on 4 vCPUs (Intel Xeon)."]}}